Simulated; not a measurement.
{"formula": "Ba2BiInSe5", "space_group": "Cmc2_1", "property": "relaxed structure and ground state", "method": {"name": "r²SCAN+D4", "program": "dft", "in_general": "The crystal is relaxed with density functional theory in a plane-wave PAW code, using r²SCAN+D4, with spin. That is r²SCAN, a meta-GGA functional, with the D4 correction for dispersion forces. DFT starts from a learned potential's guess (PET-MAD or PET-OMat) where that lies near the starting structure, and from the starting structure too where the guess goes far. A few collinear magnetic orders are tried wherever a moment survives, and the relaxation keeps the starting symmetry unless such an order lowers it. All this is at 0 K, for perfectly ordered crystals, without zero-point energy, spin–orbit coupling or a Hubbard U. D4 adds an attraction between pairs of atoms, whose strength goes by their elements, their numbers of neighbours and their estimated charges, and a term for triples. For many elements the pairs' strength can change abruptly with the number of neighbours, which put steps of up to 40 meV per atom in the energies of their measured crystals as we scaled the cells. Such steps turned up with Be, Na, Mg, K, Ca, Cr, Mn, Fe, Co, Ni, Rb, Sr, Tc, Ru, Pd, In, Sn, Cs, Ba, Eu, Re, Os, Tl and Pb, though seldom with some of them. Smaller ones, of up to about 7 meV per atom, also turned up with some of the other elements, most often Mo and W.", "caveats": ["Spin–orbit coupling, which is left out, may narrow or close this gap. In our tests on 266 insulators with bismuth, pooled over methods from PBE and r²SCAN to hybrids and G₀W₀, it took 0.45 eV off the gap in the median, and up to 1.7."]}, "notes": ["The dispersion term of r²SCAN+D4 can change abruptly with an atom's number of neighbours. As we scaled measured crystals' cells, this put steps of up to 8 meV per atom in the energies of some with In, and of up to 10 meV per atom in the energies of some with Ba. We didn't check this crystal or its elements' references for such a step. One could make its cell and energy wrong."], "structure": {"cell": {"a": 4.329, "b": 19.163, "c": 13.284}, "sites": [["Ba", "4a", 0, 0.1133, 0], ["Ba", "4a", 0, 0.129, 0.3729], ["Bi", "4a", 0, 0.2162, 0.6625], ["In", "4a", 0, 0.4418, 0.2436], ["Se", "4a", 0, 0.045, 0.6326], ["Se", "4a", 0, 0.2845, 0.0173], ["Se", "4a", 0, 0.3129, 0.3189], ["Se", "4a", 0, 0.3578, 0.6839], ["Se", "4a", 0, 0.4958, 0.913]], "relaxed_in": "r²SCAN+D4", "starting_structure": "a measured one from the Crystallography Open Database", "before_relaxation": {"space_group": "Cmc2_1", "cell": {"a": 4.328, "b": 19.117, "c": 13.181}, "sites": [["Ba", "4a", 0, 0.1128, 0], ["Ba", "4a", 0, 0.1284, 0.3758], ["Bi", "4a", 0, 0.218, 0.6638], ["In", "4a", 0, 0.4408, 0.2426], ["Se", "4a", 0, 0.0444, 0.6325], ["Se", "4a", 0, 0.2837, 0.0185], ["Se", "4a", 0, 0.3123, 0.321], ["Se", "4a", 0, 0.3587, 0.6855], ["Se", "4a", 0, 0.4965, 0.9127]]}}, "values": {"volume_Å3_per_atom": 30.61, "density_g_per_cm3": 5.99, "formation_energy_eV_per_atom": -1.449, "band_gap_eV": 1.45, "least_direct_gap_eV": 1.69, "magnetic_order": "none"}, "measured": ["Measured at an unlisted temperature: a = 4.328 Å, b = 19.117 Å and c = 13.181 Å (Lin et al., Journal of Materials Chemistry, 2012; COD 7215114). The relaxed volume is 1.1% larger. In the measured cell, the relaxed fractional coordinates put every atom within 0.04 Å of its measured place."], "notes_on_the_results": {"notes": ["Relaxed Ba₂BiInSe₅: space group Cmc2_1, 18 atoms in the primitive cell, 30.61 Å³ per atom, 5.99 g/cm³", "Neighbours: Ba1 and Ba2 have 8 Se at 3.27 to 3.81 Å. Bi has 6 Se at 2.73 to 3.30 Å [BiSe₆ octahedron, uneven bonds, angles 84 to 97°]. In has 4 Se (1 at 2.55, 2 at 2.63 and 1 at 2.67 Å) [InSe₄ tetrahedron, angles 96 to 117°]. Se1 has 2 In at 2.63 Å (111° apart), 1 Bi at 3.30 Å and 2 Ba at 3.51 and 3.81 Å. Se2 has 2 Bi at 2.90 Å (97° apart) and 3 Ba (1 at 3.29 and 2 at 3.33 Å). Se3 has 1 In at 2.67 Å, 2 Bi at 3.05 Å and 3 Ba (2 at 3.53 and 1 at 3.60 Å). Se4 has 1 Bi at 2.73 Å and 4 Ba (2 at 3.31 and 2 at 3.32 Å). Se5 has 1 In at 2.55 Å and 4 Ba (2 at 3.27 and 2 at 3.33 Å). The shortest Bi–In distance is 3.88 Å.", "Formation energy: −1.449 eV per atom, from bcc Ba (space group Im-3m), rhombohedral Bi (space group R-3m), fcc In (space group Fm-3m, not its usual form) and trigonal Se (space group P3_121).", "Magnetism: no moments survive from a start with parallel spins.", "Band gap (r²SCAN+D4): 1.45 eV, indirect, from a point near k = (0.26, 1, 0) to Γ. The least direct gap is 1.69 eV, at Γ. Spin–orbit coupling, which is left out, may narrow or close this gap. In our tests on 266 insulators with bismuth, pooled over methods from PBE and r²SCAN to hybrids and G₀W₀, it took 0.45 eV off the gap in the median, and up to 1.7. Here k is in the reciprocal axes of the conventional cell."]}, "run_times": {"this_calculation": ["r²SCAN+D4 single point, 2 runs (18 atoms): 77 s (20 k-points, spin-polarised) and 2.1 min (80 k-points) on 4 vCPUs (Intel Xeon).", "r²SCAN+D4 relaxation (18 atoms, 20 k-points, 9 steps): 14 s on 16 vCPUs (AMD EPYC).", "r²SCAN+D4 single point with band energies (18 atoms, 20 k-points, bands at 48 k-points): 18 s on 16 vCPUs (AMD EPYC).", "r²SCAN+D4 single point with band energies, 2 runs (18 atoms, 20 k-points, bands at 10 k-points): 36 to 65 s each on 4 vCPUs.", "Together these used 29 vCPU-minutes."]}}